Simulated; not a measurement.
{"formula": "CuMgSi4O10", "space_group": "P4/ncc", "property": "band gap", "method": {"name": "HSE06, without phonons or spin–orbit coupling", "program": "dft", "known_error": "In our tests on nine magnetic oxides of copper, HSE06's gap was always wider than the measured one, by 1.4 eV on average."}, "notes": ["The least direct gap is taken within one spin.", "Excitations within a partly filled d shell can absorb light far below this gap.", "The remaining notes are on the crystal's structure and ground state.", "r²SCAN can choose the wrong magnetic order, or give one to a crystal that really has none."], "caution": "The crystal's structure or ground state is in some doubt; see the notes after the results.", "structure": {"origin_choice": 2, "cell": {"a": 7.162, "c": 14.687}, "sites": [["Cu", "4c", 0.25, 0.25, 0.0714], ["Mg", "4b", 0.75, 0.25, 0], ["Si", "16g", 0.0086, 0.5815, 0.1434], ["O", "8f", 0.5515, 0.4485, 0.25], ["O", "16g", 0.0042, 0.6959, 0.6223], ["O", "16g", 0.0096, 0.6666, 0.4253]], "relaxed_in": "r²SCAN", "starting_structure": "a calculated one from the Alexandria database"}, "values": {"band_gap_eV": 4.48, "gap_type": "between opposite spins", "valence_top_at": "Γ", "conduction_bottom_at": "Γ", "least_direct_gap_eV": 5.02, "least_direct_gap_at": "Γ", "sizes_of_the_largest_moments_within_atomic_spheres_μB": {"Cu": 0.77}}, "ground_state": {"method": "r²SCAN", "program": "dft", "energy_above_hull_meV_per_atom": 61, "band_gap_eV": 2.05, "magnetic_order": "ferromagnetic", "kind_of_order_is_decided_in_this_method": false}, "notes_on_the_results": {"notes": ["The valence top is in the majority spin, and the conduction bottom in the other.", "The remaining notes are on the crystal's structure and ground state.", "The magnetic order is undecided, since the lowest states are too close to rank with confidence.", "The gap depends on the order: in r²SCAN and on the same k-points, another state, with opposed spins and no net moment, has a gap that is 0.07 eV wider."]}, "run_times": {"this_property": ["HSE06 single point with band energies (64 atoms, 8 k-points, bands at 4 k-points, spin-polarised): 2.2 min on 32 vCPUs (Intel Xeon)."]}}